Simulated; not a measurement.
{"formula": "CuMg30SnO32", "space_group": "P4/mmm", "property": "relaxed structure and formation energy", "method": {"name": "r²SCAN", "program": "dft", "known_error": "On oxides and halides in our tests, it missed measured formation enthalpies by 0.07 eV per atom and volumes by 1% on average. Its competing phases and elements may have used any of our builds. Put on one zero, their energies agreed within 0.13 meV per atom in nine of ten, but about one magnetic run in fifty ended in another state."}, "notes": ["A learned potential took the relaxation's first steps, and DFT finished it. No distortion of lower symmetry was looked for, except any that an order of spins or orbitals brings, so the crystal may be unstable against one.", "The values with spin–orbit coupling rest on a further run, with no atom moved and the spins started along c. All the others leave it out.", "In our tests the cohesive energies of 22 transition metals missed by 0.4 eV per atom on average, and a compound carries its elements' errors in proportion.", "A label such as Mg1 counts that element's sites, in the structure's order.", "The formation energy is relative to fcc Cu, hcp Mg, grey Sn and O₂ molecules.", "The relaxed crystal is itself among the listed phases, one from the Materials Project.", "r²SCAN binds monovalent Cu in oxides too weakly against divalent Cu and the metal, by about 0.1 eV for each Cu atom in our test against measurement. So it makes Cu₂O unstable against CuO and Cu, though the real one is stable.", "r²SCAN can choose the wrong magnetic order, or give one to a crystal that really has none."], "caution": "Some of these results are doubtful; see the notes after them.", "values": {"formation_energy_eV_per_atom": -2.801, "energy_above_hull_meV_per_atom": 75, "cohesive_energy_eV_per_atom": 5.13, "band_gap_eV": 0.2, "density_g_per_cm3": 3.87, "volume_Å3_per_atom": 9.54, "magnetic_order": "antiferromagnetic", "kind_of_order_is_decided_in_this_method": true, "net_moment_μB_per_formula_unit": 0.0, "formation_energy_with_spin_orbit_eV_per_atom": -2.8, "band_gap_with_spin_orbit_eV": 0.21, "dimensions_of_bonding": 3, "is_polar": false, "nearest_neighbours_Å": {"Mg–O": 2.0, "Cu–O": 2.07, "Sn–O": 2.16}, "neighbours": {"Cu": "6 O (2 at 2.07 and 4 at 2.24 Å) [CuO₆ octahedron]", "Mg1, Mg2, Mg3 and Mg4": "6 O at 2.00 to 2.14 Å [MgO₆ octahedron]", "Mg5, Mg6, Mg7 and Mg8": "6 O at 2.05 to 2.18 Å [MgO₆ octahedron, angles 86 to 97°]", "Sn": "6 O (2 at 2.16 and 4 at 2.22 Å) [SnO₆ octahedron]", "O1": "1 Cu at 2.07 Å, 4 Mg at 2.16 Å and 1 Sn at 2.16 Å", "O2, O3, O6, O7 and O8": "6 Mg at 2.08 to 2.14 Å", "O4": "5 Mg (1 at 2.00, 2 at 2.05 and 2 at 2.12 Å) and 1 Cu at 2.24 Å", "O5": "5 Mg (1 at 2.02, 2 at 2.16 and 2 at 2.18 Å) and 1 Sn at 2.22 Å"}, "shortest_distances_of_other_pairs_Å": {"Mg–Mg": 2.93, "Cu–Mg": 2.98, "Mg–Sn": 3.06}, "lowest_mixture_of_other_formulas": [{"formula": "MgO", "space_group": "Fm-3m", "share_of_atoms": 0.875, "formation_energy_eV_per_atom": -2.973, "structure_is_from": "the Materials Project"}, {"formula": "Mg2SnO4", "space_group": "P4_122", "share_of_atoms": 0.109, "formation_energy_eV_per_atom": -2.511, "structure_is_from": "Alexandria"}, {"formula": "Cu", "share_of_atoms": 0.016}], "energy_above_that_mixture_meV_per_atom": 75}, "structure": {"cell": {"a": 8.491, "c": 8.466}, "sites": [["Cu", "1a", 0, 0, 0], ["Mg", "1c", 0.5, 0.5, 0], ["Mg", "1d", 0.5, 0.5, 0.5], ["Mg", "2e", 0, 0.5, 0.5], ["Mg", "2f", 0, 0.5, 0], ["Mg", "4j", 0.2488, 0.2488, 0], ["Mg", "4k", 0.2548, 0.2548, 0.5], ["Mg", "8s", 0.254, 0, 0.2421], ["Mg", "8t", 0.2503, 0.5, 0.2484], ["Sn", "1b", 0, 0, 0.5], ["O", "2g", 0, 0, 0.2448], ["O", "2h", 0.5, 0.5, 0.2506], ["O", "4i", 0, 0.5, 0.2509], ["O", "4l", 0.2642, 0, 0], ["O", "4m", 0.2619, 0, 0.5], ["O", "4n", 0.2522, 0.5, 0], ["O", "4o", 0.2519, 0.5, 0.5], ["O", "8r", 0.2493, 0.2493, 0.2506]], "relaxed_in": "r²SCAN", "before_relaxation": {"source": "a calculated one from the Materials Project", "space_group": "P4/mmm", "cell": {"a": 8.586, "c": 8.565}, "sites": [["Cu", "1a", 0, 0, 0], ["Mg", "1c", 0.5, 0.5, 0], ["Mg", "1d", 0.5, 0.5, 0.5], ["Mg", "2e", 0, 0.5, 0.5], ["Mg", "2f", 0, 0.5, 0], ["Mg", "4j", 0.2489, 0.2489, 0], ["Mg", "4k", 0.2546, 0.2546, 0.5], ["Mg", "8s", 0.2539, 0, 0.2426], ["Mg", "8t", 0.2503, 0.5, 0.2484], ["Sn", "1b", 0, 0, 0.5], ["O", "2g", 0, 0, 0.2429], ["O", "2h", 0.5, 0.5, 0.2505], ["O", "4i", 0, 0.5, 0.2506], ["O", "4l", 0.2633, 0, 0], ["O", "4m", 0.2625, 0, 0.5], ["O", "4n", 0.252, 0.5, 0], ["O", "4o", 0.252, 0.5, 0.5], ["O", "8r", 0.2492, 0.2492, 0.2505]]}}, "notes_on_the_results": {"notes": ["The hull is built from a list of measured and predicted phases of these elements, in the same method. Most of those were relaxed by a learned potential and then loosely by DFT, which in a few left the potential's cell as it was. Unlike the crystal, the competing phases and elements weren't searched for opposed orders of spins that no one atom holds, which could lower some of them.", "Through its 6 O, Cu shares edges with 12 Mg, and corners with 4 Mg and 2 Sn. Through its 6 O, each Mg shares edges with 0 to 1 Cu, 10 to 12 Mg and 0 to 1 Sn, and corners with 0 to 2 Cu, 4 to 6 Mg (Mg–O–Mg 173 to 180°) and 0 to 2 Sn. Through its 6 O, Sn shares edges with 12 Mg, and corners with 2 Cu and 4 Mg.", "Learned potentials relaxed some other structures of this formula and put them higher, and DFT didn't calculate them, so one may still be lower.", "Each spin is spread over several atoms or lies between them. The spin density's absolute value adds up to 1.05 μB per formula unit, and the moments within atomic spheres, without their signs, to 0.73. The state that counts as parallel spins has a net moment of 1.00 μB per formula unit.", "Whether the band gap is direct is left open, since the calculated cell, of 128 atoms, is nearly 64 copies of a smaller one, whose bands it folds together.", "In r²SCAN, a gap as narrow as this crystal's is often half the real one, or less."]}, "run_times": {"relaxation_and_ground_state": ["The learned potential PET-MAD, first guess at the structure, which DFT may not use (64 atoms): 14 s on 4 vCPUs (Intel Xeon).", "r²SCAN single point, 7 runs (64 atoms): from 9 s (36 k-points, light settings) to 73 s (360 k-points, spin-polarised) on 16 vCPUs, summing to 3.5 min.", "r²SCAN relaxation, 2 runs (64 atoms): 23 s (72 k-points, 5 steps) and 60 s (5×5×5 k-mesh, spin-polarised, 8 steps) on 16 vCPUs (AMD EPYC).", "r²SCAN single point, 10 runs (spin-polarised, light settings): from 2.9 min to 7.8 min (both of those: 128 atoms, 16 k-points) on 4 vCPUs (Intel Xeon), summing to 51 min.", "r²SCAN single point, 9 runs (128 atoms, spin-polarised): from 1.8 min (75 k-points) to 16 min (180 k-points) on 16 vCPUs (Intel Xeon), summing to 33 min.", "r²SCAN single point with band energies, 4 runs (128 atoms, spin-polarised): from 2.9 min (72 k-points, bands at 9 k-points) to 15 min (72 k-points, bands at 59 k-points) on 16 vCPUs, summing to 28 min.", "r²SCAN+SOC single point with band energies (128 atoms, 12 k-points, bands at 10 k-points): 6.3 h on 16 vCPUs (Intel Xeon).", "Together these used 121 vCPU-hours."]}}